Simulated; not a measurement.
{"formula": "Ag3Au4Ga", "space_group": "I4/mmm", "property": "Bader charges", "method": {"name": "r²SCAN, with Bader's analysis of the density", "program": "our DFT code", "known_error": "In our tests on over 100 crystals, our DFT code's and VASP's mean charges of an element differed by 0.01 e in the median, and by about 0.3 e at most, in perchlorates, where our DFT code's match a calculation with all the electrons."}, "notes": ["A Bader charge is not an oxidation state: in a salt it's usually smaller, and in an alloy it also counts how the atoms share the space.", "Our own script averages the atoms' charges, and gives any maximum of the density on a bond between two like atoms of a non-metal or metalloid to those atoms.", "Electrons between the atoms, as in an electride, count as an atom's unless the density has a maximum there.", "The values leave out spin–orbit coupling."], "values": {"mean_charges_e": {"Ag": 0.2, "Au": -0.3, "Ga": 0.63}, "mean_basin_volumes_Å3": {"Ag": 15.8, "Au": 19.2, "Ga": 13.4}}, "structure": {"cell": {"a": 4.14, "c": 16.067}, "sites": [["Ag", "2a", 0, 0, 0], ["Ag", "4e", 0, 0, 0.2483], ["Au", "8g", 0, 0.5, 0.1219], ["Ga", "2b", 0, 0, 0.5]], "relaxed_in": "r²SCAN", "starting_structure": "a calculated one from the Alexandria database"}, "ground_state": {"method": "r²SCAN", "program": "our DFT code", "energy_above_hull_meV_per_atom": 39, "magnetic_order": "none"}, "run_times": {"this_property": ["Our DFT code, r²SCAN single point with Bader charges (8 atoms, 675 k-points): 19 s on 4 vCPUs (AMD EPYC)."]}}